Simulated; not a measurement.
{"formula": "YCo5P3", "space_group": "Pnma", "property": "Bader charges", "method": {"name": "r²SCAN, with Bader's analysis of the density", "program": "our DFT code", "known_error": "In our tests on over 100 crystals, our DFT code's and VASP's mean charges of an element differed by 0.01 e in the median, and by about 0.3 e at most, in perchlorates, where our DFT code's match a calculation with all the electrons."}, "notes": ["Sites are numbered by element in the order of the structure's list, and are given only where an element's atoms differ by 0.05 e or more.", "A Bader charge is not an oxidation state: in a salt it's usually smaller, and in an alloy it also counts how the atoms share the space.", "Our own script averages the atoms' charges, and gives any maximum of the density on a bond between two like atoms of a non-metal or metalloid to those atoms.", "Electrons between the atoms, as in an electride, count as an atom's unless the density has a maximum there.", "The remaining notes are on the crystal's structure and ground state.", "r²SCAN can give a metal moments that are too large, or that the real one lacks, and can choose the wrong order."], "caution": "The crystal's structure or ground state is in some doubt; see the notes after the results.", "values": {"mean_charges_e": {"Y": 1.71, "Co": 0.1, "P": -0.73}, "charges_of_unlike_sites_e": {"Co1": 0.06, "Co2": 0.01, "Co3": 0.02, "Co4": 0.0, "Co5": 0.39, "P1": -0.66, "P2": -0.75, "P3": -0.78}, "mean_basin_volumes_Å3": {"Y": 12.9, "Co": 10.6, "P": 14.2}}, "structure": {"cell": {"a": 11.66, "b": 3.652, "c": 10.189}, "sites": [["Y", "4c", 0.202, 0.25, 0.0821], ["Co", "4c", 0.1756, 0.25, 0.7792], ["Co", "4c", 0.1974, 0.25, 0.3829], ["Co", "4c", 0.4328, 0.25, 0.9673], ["Co", "4c", 0.488, 0.25, 0.5935], ["Co", "4c", 0.4918, 0.25, 0.2124], ["P", "4c", 0.1127, 0.25, 0.5809], ["P", "4c", 0.3674, 0.25, 0.7717], ["P", "4c", 0.3919, 0.25, 0.3971]], "relaxed_in": "r²SCAN", "starting_structure": "a calculated one from the Materials Project"}, "ground_state": {"method": "r²SCAN", "program": "our DFT code", "energy_above_hull_meV_per_atom": 0, "magnetic_order": "antiferromagnetic", "kind_of_order_is_decided_in_this_method": false}, "notes_on_the_results": {"notes": ["The remaining notes are on the crystal's structure and ground state.", "The magnetic order is undecided, since the lowest states are too close to rank with confidence."]}, "run_times": {"this_property": ["Our DFT code, r²SCAN single point with Bader charges (36 atoms, 224 k-points, spin-polarised): 7.5 min on 16 vCPUs (AMD EPYC)."]}}